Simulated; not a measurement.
{"formula": "CsRb3Cu2P2", "space_group": "Pm", "property": "band gap", "method": {"name": "HSE06, without phonons or spin–orbit coupling, but for the values that name the coupling", "program": "dft", "known_error": "In our tests on 80 compounds of Cu or Ag, HSE06 missed the measured gap by 0.35 eV on average, and was usually too narrow."}, "values": {"band_gap_eV": 1.7, "gap_type": "direct", "valence_top_at": "Γ", "conduction_bottom_at": "Γ", "least_direct_gap_eV": 1.7, "band_gap_with_spin_orbit_eV": 1.69}, "structure": {"cell": {"a": 6.184, "b": 5.979, "c": 6.722, "beta": 109.26}, "sites": [["Cs", "1a", 0, 0, 0], ["Rb", "1a", 0.3483, 0, 0.6754], ["Rb", "1b", 0.0833, 0.5, 0.3527], ["Rb", "1b", 0.7417, 0.5, 0.6782], ["Cu", "2c", 0.5469, 0.2513, 0.1801], ["P", "1a", 0.7464, 0, 0.4125], ["P", "1b", 0.3427, 0.5, 0.9486]], "relaxed_in": "r²SCAN+rVV10", "starting_structure": "a calculated one from the Open Quantum Materials Database"}, "ground_state": {"method": "r²SCAN+rVV10", "program": "dft", "energy_above_hull_meV_per_atom": 5, "band_gap_eV": 1.16, "magnetic_order": "none"}, "notes_on_the_results": {"notes": ["The gap with spin–orbit coupling is HSE06's, less the 0.01 eV that the coupling takes from the gap in r²SCAN on this structure."]}, "run_times": {"this_property": ["HSE06 single point with band energies (8 atoms, 80 k-points, bands at 3 k-points): 36 s on 16 vCPUs (Intel Xeon).", "r²SCAN single point, 2 runs (8 atoms): 9 s (36 k-points) and 23 s (180 k-points) on 4 vCPUs (Intel Xeon).", "r²SCAN single point with band energies, 2 runs (8 atoms, 36 k-points): 19 s (bands at 20 k-points) and 26 s (bands at 113 k-points) on 4 vCPUs (Intel Xeon).", "r²SCAN+SOC single point with band energies (8 atoms, 36 k-points, with a search for the band edges over many further k-points): 48 s on 16 vCPUs (Intel Xeon).", "Together these used 28 vCPU-minutes.", "Of these, the runs added for a study of the band edges with spin–orbit coupling (methods run: r²SCAN, r²SCAN+SOC) used 18 vCPU-minutes.", "A calculation may also rest on runs that weren't added for it."]}}